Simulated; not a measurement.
{"formula": "PHSF2", "space_group": "P2_1/c", "property": "effective masses", "method": {"name": "r²SCAN+rVV10 without spin–orbit coupling or phonons, as the bare bands' conductivity masses, averaged over each edge's carriers at 300 K", "program": "The DFT code and BoltzTraP2 26.3.1"}, "notes": ["A carrier's mass is the harmonic mean over directions.", "The distance to the next band is the least at one k-point, among the states within 0.1 eV of the edge.", "Values are capped at 50 mₑ. A heavier mass is only rough, and the interpolation's noise can make it far too light.", "Coordinates of k are in the reciprocal axes of the conventional cell.", "The remaining notes are on the crystal's structure and ground state.", "In a crystal of molecules, the gap in r²SCAN+rVV10 was typically 35 to 45% narrower than by G₀W₀ in our tests."], "caution": "Some of these results are doubtful; see the notes after them.", "structure": {"cell": {"a": 9.196, "b": 4.204, "c": 8.266, "beta": 98.95}, "sites": [["P", "4e", 0.2238, 0.0258, 0.4184], ["H", "4e", 0.262, 0.6996, 0.0415], ["S", "4e", 0.3732, 0.2514, 0.8321], ["F", "4e", 0.1109, 0.2367, 0.4921], ["F", "4e", 0.1128, 0.6624, 0.792]], "relaxed_in": "r²SCAN+rVV10", "starting_structure": "a calculated one from the Materials Project"}, "values": {"electron_mass_mₑ": 1.0, "electron_masses_by_direction_mₑ": {"along b": 0.47, "at 4° from c": 1.3, "at 4° from the normal to the bc plane": 8.5}, "electron_density_of_states_mass_mₑ": 1.5, "effective_density_of_conduction_states_at_300_K_per_cm3": 4.6e+19, "conduction_bottom_at": "Γ", "distance_to_the_next_conduction_band_eV": 0.08, "hole_mass_mₑ": 8.5, "hole_masses_by_direction_mₑ": {"along c": 4.1, "along b": 10, "normal to the bc plane": "over 50"}, "hole_density_of_states_mass_mₑ": 15, "effective_density_of_valence_states_at_300_K_per_cm3": 1.5e+21, "valence_top_at": "zone-boundary point k = (0.5, 0, 0)", "distance_to_the_next_valence_band_eV": 0.0}, "ground_state": {"method": "r²SCAN+rVV10", "program": "dft", "energy_above_hull_meV_per_atom": 15, "magnetic_order": "none"}, "notes_on_the_results": {"notes": ["The valence band comes within 0.02 eV of its top at Γ too.", "Holes, whose edge lies at the zone-boundary point k = (0.5, 0, 0): 4.14 mₑ along c, 10.0 along b and 85 normal to the bc plane, with a harmonic mean of 8.50. Their band comes within 0.02 eV of that edge at Γ, where the gap counts as direct. Their density-of-states mass, with all bands and valleys, is 15.0 mₑ. At the edge's own wavevector, the next band lies 0.03 eV lower. Among the states within 0.1 eV of the edge, that vertical distance falls to zero."], "on_the_method": {"known_error": "We have no test on crystals of molecules or on bands as narrow as its holes', whose masses depend strongly on the functional, and whose real carriers often hop as small polarons."}}, "run_times": {"this_property": ["r²SCAN+rVV10 single point with band energies, 5 runs (20 atoms, 36 k-points): from 7 s (bands at 48 k-points) to 17 s (bands at 320 k-points) on 16 vCPUs (AMD EPYC), summing to 68 s.", "BoltzTraP2, band interpolation and Boltzmann transport (20 atoms, 11 bands, 554 irreducible k-points): 5 s on 4 vCPUs (AMD EPYC).", "Together these used 18 vCPU-minutes."]}}